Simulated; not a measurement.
{"formula": "CdSiAs1.5P0.5", "space_group": "I-42d", "property": "random alloy", "of": {"alloy": "CdSi(As1-xPx)2", "x": 0.25}, "method": {"name": "r²SCAN on a special quasirandom cell of 112 atoms, at 0 K and without the entropy of mixing; the gap is HSE06's without spin–orbit coupling, self-consistent on one k-point, plus what a dense mesh adds in the end members, and with degenerate band edges averaged", "program": "The DFT code, and icet 4.0 for the arrangement", "known_error": "In our tests on 14 alloys of tetrahedral semiconductors, the gap (with spin–orbit coupling, where that was calculated) was on average 0.2 eV narrower than the measured one (mostly at low temperature); outside the nitrides the bowing was on average 0.1 eV off, and usually too small; and six alloys' interaction parameters lay on average 0.03 eV from those fitted to phase diagrams, usually above."}, "notes": ["The distances are means over each shared site's 4 nearest atoms.", "The formation energy is relative to hcp Cd, diamond Si, black As (not its usual form) and black P (measured enthalpies usually start from red P or else from white P, which lies higher)."], "caution": "Some of these results are doubtful; see the notes after them.", "structure": {"cell": {"a": 5.861, "c": 10.821}, "sites": [["Cd", "4a", 0, 0, 0], ["Si", "4b", 0, 0, 0.5], [{"As": 0.75, "P": 0.25}, "8d", 0.2919, 0.25, 0.125]], "relaxed_in": "r²SCAN", "starting_structure": "one between the relaxed CdSiAs2 and CdSiP2, both begun in the structure of CdSiAs2, which is a calculated one from the Materials Project"}, "values": {"band_gap_eV": 1.74, "band_gap_with_spin_orbit_eV": 1.71, "gap_type": "direct", "valence_top_at": "Γ", "conduction_bottom_at": "Γ", "end_members_gaps_in_this_structure_eV": {"CdSiAs2": 1.43, "CdSiP2": 2.01}, "mixing_energy_meV_per_atom": 3.9, "interaction_parameter_eV_per_shared_site": 0.042, "formation_energy_eV_per_atom": -0.222, "density_g_per_cm3": 4.8, "volume_Å3_per_atom": 23.23, "volume_above_vegards_law_percent": -0.1, "mean_nearest_neighbour_distances_Å": {"Cd–As": 2.64, "Cd–P": 2.58, "Si–As": 2.36, "Si–P": 2.27}}, "ground_state": {"method": "r²SCAN", "program": "dft", "energy_above_hull_meV_per_atom": 4}, "notes_on_the_results": {"notes": ["The gap lies 0.17 eV above the line between the end members', probably because one band edge is a different state in each end member, and the two states cross in between: in four of seven chalcopyrite alloys with Si, our gaps first rose steeply with x, and then far less or not at all. The bowing is then taken between unlike states.", "The gap with spin–orbit coupling is HSE06's, less the 0.03 eV that the coupling takes from r²SCAN's gap in this cell.", "The structure is the supercell's average, in CdSiAs2's symmetry, and the atoms lie up to 0.14 Å from its sites. A learned potential took the relaxation's first steps, and DFT finished it."]}, "run_times": {"this_property": ["r²SCAN single point, 2 runs (8 atoms): 17 s (200 k-points) and 18 s (75 k-points, spin-polarised) on 4 vCPUs (Intel Xeon).", "r²SCAN relaxation (8 atoms, 75 k-points, 5 steps): 21 s on 4 vCPUs (Intel Xeon).", "r²SCAN single point with band energies, 2 runs (8 atoms, 75 k-points): 10 s (bands at 14 k-points) and 20 s (bands at 49 k-points) on 4 vCPUs (Intel Xeon).", "The learned potential PET-MAD, first guess at the structure, which DFT may not use (8 atoms): 14 s on 4 vCPUs (Intel Xeon).", "r²SCAN single point, 4 runs (8 atoms): from 8 s (245 k-points) to 20 s (112 k-points) on 4 vCPUs (AMD EPYC), summing to 53 s.", "r²SCAN relaxation (8 atoms, 75 k-points, 4 steps): 9 s on 4 vCPUs (AMD EPYC).", "r²SCAN relaxation (112 atoms, 2×2×2 k-mesh, 5 steps): 2.7 min on 16 vCPUs (AMD EPYC).", "r²SCAN single point with band energies, 4 runs (8 atoms): from 7 s (14 k-points, bands at 4 k-points) to 11 s (75 k-points, bands at 11 k-points) on 4 vCPUs (AMD EPYC), summing to 36 s.", "r²SCAN single point with band energies (112 atoms, 1 k-point, bands at 1 k-point): 29 s on 16 vCPUs (AMD EPYC).", "The learned potential PET-MAD, relaxations of the shaken end members, with the choice of their supercell (112 atoms): 50 s on 4 vCPUs (AMD EPYC).", "HSE06 single point with band energies, 4 runs (8 atoms, bands at 4 k-points): from 15 s to 30 s (both of those: 75 k-points) on 16 vCPUs (AMD EPYC), summing to 81 s.", "icet and the learned potential PET-MAD, search for a special quasirandom structure, and its relaxation to start DFT from (112 atoms): 59 s on 4 vCPUs (AMD EPYC).", "r²SCAN+SOC single point with band energies, 2 runs (8 atoms, 14 k-points, bands at 4 k-points): 16 to 22 s each on 4 vCPUs (AMD EPYC).", "r²SCAN+SOC single point with band energies (112 atoms, 1 k-point, bands at 1 k-point): 2.0 min on 16 vCPUs (AMD EPYC).", "HSE06 single point with unfolded bands (112 atoms, 1 k-point, bands at 1 k-point): 32 min on 32 vCPUs (AMD EPYC).", "Together these used 19 vCPU-hours.", "Its runs, timed or not, include those on its pure end members."]}}